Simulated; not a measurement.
{"formula": "As2O3", "space_group": "P2_1/c", "property": "one free layer's structure and bands, and the energy to peel it off the crystal", "method": {"name": "r²SCAN+rVV10, with HSE06 for the gap that is marked so", "program": "dft", "known_error": "In our tests its exfoliation energies lay within the wide scatter of measurements for three crystals and 35% under the one measurement for a fourth, the gaps of 11 monolayers were on average a fifth narrower than tunnelling spectra give on a substrate (which itself narrows them), and the ionisation energies of three dichalcogenides were within 0.15 eV of the usual values on a substrate, so that with the narrow gaps their affinities came out 0.4 to 0.6 eV too large, while wide-gap BN's ionisation energy was 1.5 eV too small. Those tests were all without HSE06."}, "notes": ["X lies along the layer's a, and Y along its b.", "The layer's values leave out spin–orbit coupling.", "The shortest contact between the crystal's layers is O–O.", "The layer was relaxed with about 14 Å of vacuum between its images, keeping its symmetry, and wasn't tested for distortions or unstable vibrations. Its cell is converged to about 0.3% by its stress, with any steps made between relaxations in fixed cells.", "The space group and the ground state are the bulk crystal's, as are the sizes of the errors in the later notes, though their warnings about the method hold for the layer too.", "The remaining notes are on the crystal's structure and ground state.", "A real form can lie above another if it is made at high pressure or temperature. DFT can also misrank two forms, as r²SCAN puts rutile above anatase, and hcp Co above bcc.", "The gap in r²SCAN+rVV10 is typically 20 to 30% too narrow, by our tests."], "caution": "Some of these results are doubtful; see the notes after them.", "structure": {"free_layer": {"layer_group_in_its_standard_setting": "p2_111", "cell": {"a": 4.528, "b": 8.164, "gamma": 90.0}, "columns": ["element", "x", "y", "height_Å"], "atoms": [["As", 0.0569, 0.0538, -1.057], ["As", 0.6557, 0.6165, -0.543], ["As", 0.1557, 0.3835, 0.543], ["As", 0.5569, 0.9462, 1.057], ["O", 0.1974, 0.2552, -0.921], ["O", 0.3772, 0.941, -0.556], ["O", 0.2756, 0.5645, -0.313], ["O", 0.7756, 0.4355, 0.313], ["O", 0.8772, 0.059, 0.556], ["O", 0.6974, 0.7448, 0.921]], "relaxed_in": "r²SCAN+rVV10"}, "bulk_crystal": {"cell": {"a": 8.027, "b": 4.553, "c": 10.67, "beta": 124.91}, "sites": [["As", "4e", 0.0542, 0.2282, 0.3755], ["As", "4e", 0.4208, 0.673, 0.3057], ["O", "4e", 0.0958, 0.611, 0.8145], ["O", "4e", 0.1675, 0.6377, 0.1314], ["O", "4e", 0.4606, 0.0525, 0.2865]], "relaxed_in": "r²SCAN+rVV10", "starting_structure": "a measured one from the Crystallography Open Database"}}, "values": {"exfoliation_energy_meV_per_Å2": 17.4, "exfoliation_energy_meV_per_atom": 64, "layer_band_gap_eV": 4.38, "layer_gap_is_direct": null, "layer_least_direct_gap_eV": 4.41, "layer_least_direct_gap_at": "Y", "layer_band_gap_hse06_eV": 5.2, "layer_ionisation_energy_eV": 6.31, "layer_electron_affinity_eV": 1.93, "layer_magnetic_order": "none", "layer_thickness_between_outermost_nuclei_Å": 2.11, "layer_strain_when_freed_percent": {"least": -0.6, "greatest": 1.7}, "layer_spacing_in_the_crystal_Å": 4.37, "shortest_contact_between_layers_Å": 2.83}, "ground_state": {"method": "r²SCAN+rVV10", "program": "dft", "energy_above_hull_meV_per_atom": 7, "magnetic_order": "none"}, "notes_on_the_results": {"notes": ["The layer's gap comes out indirect, with its valence top at Γ and its conduction bottom at Y, but by under 0.1 eV, too little for the method to settle.", "In HSE06, by the DFT code, at the same positions and without spin–orbit coupling, the layer's gap is 5.20 eV, direct or nearly so. The crystal's gap in HSE06 is 4.45 eV.", "The remaining notes are on the crystal's structure and ground state.", "The crystal lies 7 meV per atom above another structure of this formula, a measured one (COD 9009693) in space group P2_1/c too but with its atoms arranged differently."]}, "run_times": {"this_property": ["r²SCAN+rVV10 single point, 11 runs (20 atoms, 60 k-points): 7 to 9 s each on 16 vCPUs (AMD EPYC), summing to 85 s.", "r²SCAN+rVV10 single point, 2 runs (10 atoms, 15 k-points, cell with vacuum): 10 to 12 s each on 4 vCPUs (AMD EPYC).", "r²SCAN+rVV10 relaxation in a fixed cell, 4 runs (10 atoms, 15 k-points, cell with vacuum): from 8 s (7 steps) to 8 s (6 steps) on 16 vCPUs (AMD EPYC), summing to 32 s.", "r²SCAN+rVV10 single point with band energies, 2 runs (10 atoms, 15 k-points, cell with vacuum): 13 s (bands at 53 k-points) and 14 s (bands at 40 k-points) on 16 vCPUs (AMD EPYC).", "r²SCAN+rVV10 single point with band energies (10 atoms, 15 k-points, bands at 15 k-points, cell with vacuum): 18 s on 4 vCPUs (AMD EPYC).", "HSE06 single point with band energies, 2 runs: 21 s (10 atoms, 8 k-points, bands at 2 k-points, cell with vacuum) and 35 s (20 atoms, 16 k-points, bands at 1 k-point) on 16 vCPUs.", "Together these used 56 vCPU-minutes."]}}